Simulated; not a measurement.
{"formula": "C8H10N4", "space_group": "P2_1/c", "property": "orbital make-up of the electronic states", "method": {"name": "r²SCAN+rVV10, with Löwdin's projections of the states", "program": "our DFT code", "known_error": "In our tests on 61 crystals, our DFT code and VASP agreed within 0.05 eV on a centre and 1 point on a share nine times in ten, but another choice of orbitals often changes a share by 10 to 60% of itself, and typically moves a centre by 0.1 eV, or by 0.3 for an early metal's d and 0.7 for a metal's p."}, "notes": ["Our DFT code projects the states on free atoms' orbitals, made orthogonal by Löwdin's method, and our own script averages over energy, so counts and shares are approximate.", "A shell's centre is the mean energy of the middle 80% of its filled states, over all its element's atoms, and its marks are the means around their 10% and 90% points. Its count includes its share of the bonds, so a formally empty shell has one too.", "What a shell has below the lowest energy that is counted, as in the 2s bands of N, O and F, is left out, so its count can be short.", "Energies are from the valence-band top, and states are counted down to −12 eV. A shell may have gaps between its marks, so its centre is a mean and needn't be a level. Weight in a distant band can pull a mark far out, and the centre too.", "The shares of the highest filled and the lowest empty state are means over any states that are degenerate with them. Those within 0.3 eV can differ, since a flatter band nearby can outweigh that state.", "The rest of the states lies in shells that aren't named, such as most elements' outer s, or in no orbital, as between the atoms.", "The remaining notes are on the crystal's structure and ground state.", "In a crystal of molecules, the gap in r²SCAN+rVV10 was typically 35 to 45% narrower than by G₀W₀ in our tests."], "values": {"filled_shells": {"C 2p": {"electrons_per_atom": 2.7, "centre_eV": -4.94, "lower_mark_eV": -9.7, "upper_mark_eV": -1.1}, "H 1s": {"electrons_per_atom": 0.6, "centre_eV": -6.52, "lower_mark_eV": -9.9, "upper_mark_eV": -3.2}, "N 2p": {"electrons_per_atom": 4.1, "centre_eV": -3.9, "lower_mark_eV": -9.0, "upper_mark_eV": -0.3}}, "shares_within_0.3_eV_of_the_valence_band_top_percent": {"N 2p": 84, "C 2p": 13, "the rest": 2}, "shares_within_0.3_eV_of_the_conduction_band_bottom_percent": {"C 2p": 71, "N 2p": 24, "H 1s": 1, "the rest": 4}, "shares_of_the_highest_filled_state_percent": {"N 2p": 74, "C 2p": 23, "the rest": 2}, "shares_of_the_lowest_empty_state_percent": {"C 2p": 69, "N 2p": 25, "H 1s": 1, "the rest": 5}}, "structure": {"cell": {"a": 4.96, "b": 7.568, "c": 9.628, "beta": 100.12}, "sites": [["C", "4e", 0.0718, 0.1186, 0.4035], ["C", "4e", 0.1553, 0.5089, 0.1371], ["C", "4e", 0.2254, 0.1096, 0.5382], ["C", "4e", 0.317, 0.5166, 0.2828], ["H", "4e", -0.0177, 0.5918, 0.3638], ["H", "4e", 0.1285, 0.2144, 0.3304], ["H", "4e", 0.2804, 0.5791, 0.486], ["H", "4e", 0.397, 0.1992, 0.5664], ["H", "4e", 0.3628, 0.5866, 0.7687], ["N", "4e", 0.1896, 0.5908, 0.3817], ["N", "4e", 0.4329, 0.5399, 0.6826]], "relaxed_in": "r²SCAN+rVV10", "starting_structure": "a measured one from the Crystallography Open Database"}, "ground_state": {"method": "r²SCAN+rVV10", "program": "our DFT code", "energy_above_hull_meV_per_atom": 131, "magnetic_order": "none"}, "notes_on_the_results": {"notes": ["The remaining notes are on the crystal's structure and ground state.", "Its volume ends 8% smaller than in the measured structure from which it began. The calculation leaves out thermal and zero-point expansion."]}, "run_times": {"this_property": ["Our DFT code, r²SCAN+rVV10 single point with density of states (44 atoms, 60 k-points, 576-point k-mesh for the density of states): 45 s on 16 vCPUs (AMD EPYC)."]}}